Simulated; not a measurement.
{"formula": "BaMn2O3", "space_group": "Immm", "property": "lattice thermal conductivity", "of": {"temperature_K": 300}, "method": {"name": "the phonons' Boltzmann equation with three-phonon, four-phonon and isotope scattering but none by spins, and wave-like tunnelling between branches, on forces from r²SCAN+U", "program": "The DFT code, phono3py 4.13 and FourPhonon 1.3, with our own scripts for the force constants", "known_error": "In our test of r²SCAN near 300 K on 44 crystals that are bonded in three dimensions, it lay typically 13% above single crystals' measured values and 50% above polycrystals', and one in ten was off by a factor of 2. None of those was a metal or a magnet, or held hydrogen."}, "notes": ["The conductivity is a mean over directions, for the perfect lattice as it is at 0 K, whether or not that survives to this temperature.", "The force constants were fitted to the forces in 76 randomly displaced supercells, with Born charges found by perturbation theory with PBEsol+U, on the crystal as relaxed in that, with a U of 3.9 eV on Mn.", "The strongest bonds set the cubic forces' share, which says little of a loosely held atom.", "The carriers' medians are weighted by the heat that each mode carries, and that of the free path needn't be the product of the other two. These medians follow whichever modes still carry the heat, so more scattering can raise them.", "Branches are counted from the lowest at each wavevector.", "The phonons' mesh has 1,950 wavevectors, and a listed mode's share of the heat is that of all its equivalent wavevectors together. The modes nearest Γ also stand for the longer waves that the mesh misses, so their shares, and those of the lowest frequencies, depend on the mesh.", "Tunnelling between branches is in the conductivity, and is left out of the shares of the heat and of the medians.", "The grains' walls are taken to scatter every phonon. The values by axis within one grain have the bulk crystal's tunnelling.", "An element's sites are numbered in the order in which the structure lists them.", "The heat capacity and the diffusivity too are the vibrations' alone.", "Wavevectors q are in the reciprocal axes of the conventional cell.", "The remaining notes are on the crystal's structure and ground state.", "In our tests on oxides of divalent Mn or Ni, the gap in r²SCAN with a U was mostly too narrow, by up to 1.8 eV.", "r²SCAN+U can choose the wrong magnetic order, or give one to a crystal that really has none."], "caution": "The crystal's structure or ground state is in some doubt; see the notes after the results.", "structure": {"cell": {"a": 3.546, "b": 4.381, "c": 10.973}, "sites": [["Ba", "2a", 0, 0, 0], ["Mn", "4i", 0, 0, 0.312], ["O", "2c", 0.5, 0.5, 0], ["O", "4j", 0.5, 0, 0.2043]], "relaxed_in": "r²SCAN+U (U = 1.7 eV on Mn)", "starting_structure": "a measured one from the Crystallography Open Database"}, "values": {"conductivity_W_per_m_K": 4.9, "conductivity_by_axis_W_per_m_K": {"a": 4.2, "b": 5.6, "c": 4.7}, "isotopically_pure_conductivity_W_per_m_K": 4.9, "conductivity_in_100_nm_grains_W_per_m_K": 3.4, "conductivity_by_axis_within_one_100_nm_grain_W_per_m_K": {"a": 3.4, "b": 4.0, "c": 2.7}, "frequency_below_which_heat_is_carried_in_100_nm_grains_cm-1": {"50%": 88, "90%": 300}, "percent_of_heat_by_the_lowest_three_branches_in_100_nm_grains": 57, "lattice_thermal_diffusivity_mm2_per_s": 1.9, "isochoric_heat_capacity_MJ_per_m3_K": 2.53, "heat_carriers": {"median_free_path_nm": 24, "median_speed_km_per_s": 2.8, "median_lifetime_ps": 8.0, "percent_of_heat_capacity_that_carries_half_the_heat": 0.86}, "frequency_below_which_heat_is_carried_cm-1": {"50%": 60, "90%": 251}, "percent_of_heat_by_frequency_cm-1": {"0 to 50": 44, "50 to 100": 25, "100 to 150": 9, "150 to 200": 7, "200 to 250": 5, "250 to 300": 3, "300 to 350": 3, "over 350": 4}, "percent_of_heat_by_branch": {"1": 16, "2": 32, "3": 22, "4": 4, "5": 3, "6": 4, "7 to 18": 19}, "modes_that_carry_the_most_heat": [{"branch": 2, "at": "q = (0, 0, 1/5)", "equivalent_wavevectors": 2, "frequency_cm-1": 20, "speed_km_per_s": 3.3, "lifetime_ps": 340, "percent_of_heat": 7.3}, {"branch": 2, "at": "q = (0, 1/13, 0)", "equivalent_wavevectors": 2, "frequency_cm-1": 20, "speed_km_per_s": 3.4, "lifetime_ps": 230, "percent_of_heat": 5.1}, {"branch": 3, "at": "q = (0, 0, 1/5)", "equivalent_wavevectors": 2, "frequency_cm-1": 35, "speed_km_per_s": 5.7, "lifetime_ps": 39, "percent_of_heat": 2.6}, {"branch": 3, "at": "q = (1/15, 0, 0)", "equivalent_wavevectors": 2, "frequency_cm-1": 31, "speed_km_per_s": 4.9, "lifetime_ps": 35, "percent_of_heat": 1.8}, {"branch": 3, "at": "q = (0, 1/13, 1/5)", "equivalent_wavevectors": 4, "frequency_cm-1": 49, "speed_km_per_s": 5.6, "lifetime_ps": 16, "percent_of_heat": 1.8}, {"branch": 3, "at": "q = (1/15, 1/13, 1/5)", "equivalent_wavevectors": 8, "frequency_cm-1": 58, "speed_km_per_s": 5.0, "lifetime_ps": 9.9, "percent_of_heat": 1.5}, {"branch": 2, "at": "q = (1/15, 1/13, 0)", "equivalent_wavevectors": 4, "frequency_cm-1": 25, "speed_km_per_s": 3.0, "lifetime_ps": 46, "percent_of_heat": 1.5}, {"branch": 1, "at": "q = (1/15, 0, 1/5)", "equivalent_wavevectors": 4, "frequency_cm-1": 25, "speed_km_per_s": 2.8, "lifetime_ps": 52, "percent_of_heat": 1.4}], "heat_capacity_weighted_anharmonic_linewidth_percent_of_frequency": 3.4, "cubic_forces_at_classical_thermal_displacements_percent_of_harmonic": 20, "four_phonon_percent_of_heat_carrying_phonons_scattering": 8, "tunnelling_percent_of_conductivity": 7}, "ground_state": {"method": "r²SCAN+U", "program": "dft", "energy_above_hull_meV_per_atom": 0, "magnetic_order": "antiferromagnetic"}, "notes_on_the_results": {"notes": ["The forces are those of the antiferromagnetic state that was calculated, at 0 K. Its spins then have less symmetry than the crystal, so the fit averages the force constants over their domains, and misses the harmonic forces by 4.6%. Heat that the spins carry is left out, and so is their scattering of phonons. That scattering would lower the lattice's part, above all where the spins are disordered. In our test at 300 K, MnF₂, MnO and MnTe, and NiO and Fe₂O₃ with a U, came out at 0.7 to 1.4 times their measured conductivities, but Cr₂O₃ at 3.4 times.", "The conductivity would be 9% higher without four-phonon scattering, and unchanged in the relaxation-time approximation.", "Our own correction for the longest sound waves, which phono3py's mesh samples poorly, gives 13% of the conductivity.", "Tunnelling isn't calculated again for the mean values without four-phonon scattering, with one isotope of each element and in grains, but is held at 0.33 W/(m K).", "By the fitted force constants, the lowest optical mode at Γ is 90 cm⁻¹, moving the atoms mostly along a, with 52% of its kinetic energy on Ba, 37% on Mn and 11% on O (11% on O2); and the lowest mode of the waves that double the cell, at the zone-boundary point q = (0, 0, 1), is 54 cm⁻¹, moving the atoms mostly along a, with 90% of its kinetic energy on Ba.", "A separate calculation of its harmonic spectrum, by frozen waves, found no imaginary mode at its own wavevectors.", "The remaining notes are on the crystal's structure and ground state.", "In its magnetic order, a distortion strains the crystal by up to 0.4%, which is averaged out in the structure that is given."]}, "run_times": {"this_property": ["Drawing of randomly displaced supercells: 2 s on 4 vCPUs (Intel Xeon).", "r²SCAN+U single point, 80 runs (spin-polarised): from 12 s (36 atoms, 9 k-points) to 82 s (60 atoms, 12 k-points) on 16 vCPUs, summing to 39 min.", "PBEsol+U single point (12 atoms, 60 k-points, spin-polarised): 14 s on 4 vCPUs (AMD EPYC).", "PBEsol+U single point (12 atoms, 288 k-points, spin-polarised): 15 s on 16 vCPUs (AMD EPYC).", "PBEsol+U relaxation (12 atoms, 60 k-points, spin-polarised, 5 steps): 9 s on 16 vCPUs (AMD EPYC).", "PBEsol+U single point with band energies, 3 runs (12 atoms, 288 k-points, spin-polarised): from 12 s (bands at 20 k-points) to 18 s (bands at 95 k-points) on 16 vCPUs (AMD EPYC), summing to 43 s.", "PBEsol+U DFPT permittivity and Born charges with their ground state (12 atoms, 96 k-points, 192-point k-mesh for the field's response in a reduced basis, 320-point k-mesh for the sum of the electric susceptibility, spin-polarised): 7.1 min on 16 vCPUs (AMD EPYC).", "phono3py and FourPhonon, phonon Boltzmann transport with three-phonon scattering and randomly sampled four-phonon processes, after a fit of force constants to given forces (6 atoms, 1,950 three-phonon q-points): 3.5 min on 16 vCPUs (AMD EPYC).", "Together these used 14 vCPU-hours."]}}